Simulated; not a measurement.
{"formula": "CaCrO4·H2O", "space_group": "Pbca", "property": "refractive index and optical absorption", "method": {"name": "r²SCAN by independent particles, moved to HSE06's gap, without excitons, local fields, phonons or spin–orbit coupling", "program": "dft", "known_error": "In our tests on 54 crystals with direct gaps over 1.2 eV, it missed the refractive index measured below the gap by 3% on average, while Abbe numbers were about a quarter too high, and absorption near the edge was often only half the measured."}, "notes": ["The chromate ion also absorbs light below this gap, by an excitation within the ion, so the gap is no edge of absorption. The onsets and the Abbe number are then too high, and the index too low.", "The onsets share the error of HSE06's gap. We have no test on chromates, and in our tests on 35 oxides of other early transition metals with wide gaps, HSE06 lay 1.0 eV above the measured edge of absorption on average.", "Coordinates of k are in the reciprocal axes of the conventional cell.", "The remaining notes are on the crystal's structure and ground state.", "In a chromate or an alkali metal's vanadate, the gap in r²SCAN can be too wide, as four were by 15 to 23% in our tests."], "values": {"refractive_index_at_long_wavelengths": 1.94, "electronic_permittivity": 3.76, "refractive_index_at_589_nm": 2.01, "refractive_index_at_589_nm_by_polarisation": {"along a": 2.0, "along b": 1.97, "along c": 2.04}, "birefringence_at_long_wavelengths": 0.063, "birefringence_at_589_nm": 0.068, "abbe_number": 19, "onset_of_direct_absorption_at_1_per_μm_eV": 4.34, "onset_above_band_gap_eV": 0.0, "onset_of_direct_absorption_at_10_per_μm_eV": 4.41, "direct_absorption_at_589_nm_per_μm": 0, "efficiency_of_an_ideal_solar_cell_0.5_μm_thick_by_direct_absorption_percent": 0.0}, "structure": {"cell": {"a": 7.962, "b": 8.099, "c": 12.647}, "sites": [["Ca", "8c", 0.2356, 0.0946, 0.1691], ["Cr", "8c", 0.1281, 0.6182, 0.8757], ["O", "8c", 0.0041, 0.7249, 0.3998], ["O", "8c", 0.0262, 0.0296, 0.3133], ["O", "8c", 0.0896, 0.6548, 0.6096], ["O", "8c", 0.2076, 0.5522, 0.9855], ["O", "8c", 0.2193, 0.1731, 0.794], ["H", "8c", 0.0203, 0.1673, 0.8557], ["H", "8c", 0.0646, 0.6616, 0.5339]], "relaxed_in": "r²SCAN", "starting_structure": "a measured one from the Crystallography Open Database"}, "ground_state": {"method": "r²SCAN", "program": "dft", "energy_above_hull_meV_per_atom": 8, "magnetic_order": "none"}, "notes_on_the_results": {"notes": ["Every transition is moved up by 1.16 eV, which makes the least direct gap 4.34 eV, as in HSE06. That is also its band gap.", "The transition across r²SCAN's least direct gap, at a point near k = (0.2, 0, 0), is forbidden or nearly so: its Kane energy 2|p|²/m is under 0.01 eV. The first transition at that point whose mean Kane energy is 1 eV or more lies 0.31 eV higher. But absorption is strong just above that gap, so the transition across the least direct gap doesn't describe the edge.", "The polarisations' onsets lie close together: their spread, from where one reaches 1 per μm to where all do, is 0.03 eV.", "Up to 11 eV, the mean ε₂, smoothed by 0.1 eV, has peaks of 6.8 at 4.7 eV, 4.9 at 6.5 eV, 5.3 at 8.5 eV and 3.3 at 9.8 eV."]}, "run_times": {"this_property": ["HSE06 single point with band energies (72 atoms, 8 k-points, bands at 6 k-points): 73 s on 32 vCPUs (AMD EPYC).", "r²SCAN single point with independent-particle optics (72 atoms, 24 k-points, 12-point k-mesh for the optics, 491 bands, k·p interpolation between the k-points): 1.7 min on 16 vCPUs (AMD EPYC).", "r²SCAN single point with independent-particle optics (72 atoms, 24 k-points, 1 k-point for the optics, 185 empty bands): 55 s on 16 vCPUs (AMD EPYC).", "Together these used 81 vCPU-minutes."]}}